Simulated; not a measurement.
{"film": "amorphous In–Ga oxide (In:Ga = 1:5)", "defect": "an oxygen vacancy", "series": "Oxygen vacancies in amorphous In–Ga oxide (In:Ga = 1:5), from site to site", "method": "Plane-wave PAW DFT in our DFT code, at the one k-point (¼, ¼, ¼) and at the film's own fixed lattice. r²SCAN found the structures, with the middle of a smooth cutoff at 330 eV in the searches and then at 540 eV. HSE06, DD-PBE0 and HISS are single points at those structures, at 510 eV. DD-PBE0 has 1/ε∞ = 0.298 of exact exchange, by the film's calculated ε∞, and HISS is a double range-separated hybrid. An even number of electrons was relaxed without spin, and then tested for a lower magnetic state in r²SCAN, but in the hybrids only at saddles with a narrow gap. \"HSE06, relaxed\" is no single point, but has each structure converged again in HSE06. At each charge DFT relaxed starting structures about the site, and for a full shell that stayed there a learned potential proposed more. The lowest form at the site was taken, which needn't be the lowest in the cell. Where hops were searched, it then settled, step by step, into any lower minimum that it reaches with its electrons kept, either over less than 0.2 eV or, if that minimum is no hop away, by a way no higher than its lowest hop. Values are for the settled form unless they say otherwise. A vacancy lies at that O site of the perfect film which is left over when all O are matched to those by the least movement, so it can move while trapped electrons stay on some of the same metals. An ionised one often settles at another site, and its main level then includes that move. Annealing, which wasn't done, would let an ionised one find lower sites and the glass close up further about it, and so raise its levels. A formation energy has the Fermi level at the conduction edge, counts O from ½O₂ and H from ½H₂ at rest, and has Kumagai and Oba's correction for a charge's images. A level (q/q′) is the Fermi level at which those charges tie. Levels are counted from the same method's conduction edge in the perfect cell, with its atoms at rest, so a negative one is in the gap and a positive one in the band. That edge is at Γ, from a 2×2×2 mesh. Electrons that spread over more than a quarter of the atoms are the band's, and give no value. Atoms' shares and charges, lengths and harmonic wavenumbers are r²SCAN's. A free energy adds the ideal gas and three modes for each atom that comes or goes, and no other change in the film's vibrations or edges. To see whether the glass itself had relaxed, each full shell's form was undone, with any missing O put back in the best of up to 25 holes. A form one hop away wasn't, and may include such a gain. It's the end of one of the lowest few hops, and others may end lower. In, Ga and Zn count as bonded to O within 2.65, 2.35 and 2.5 Å, and to H within 2.45, 2.2 and 2.25. A bond to O is broken or made if it passes that by 0.15 Å on both sides. Coordinates are in Å from the O, the vacant site, the H or the middle of two H.", "film's_making": "The film is modelled by 8 cubic, periodic and stoichiometric cells of 180 atoms, with no surface and no hydrogen of their own. A learned potential cooled each from a melt, at 10 K/ps from 1,900 to 700 K, at no pressure. r²SCAN relaxed the cells to zero pressure, though a cube keeps a shear stress of about 1 GPa, and aged them: it put a vacancy (neutral, and +2) or a proton at each O, or a hydride beside each metal atom, relaxed, undid that and relaxed again, and kept any form that was over 0.04 eV lower with no O–O or metal–metal bond. A wider search can still find lower ones. A sputtered or ALD film isn't made so, and its structure may differ.", "known_errors": "At 34 sites r²SCAN's search was repeated with twice the effort and another seed. Of their 60 forms, 49 kept their energy within 0.05 eV. Seven came out lower, by up to 0.4 eV (about 30% of r²SCAN's gap), and four higher, by up to 0.75. Forms in five compositions were relaxed again in cells eight times as large, in r²SCAN at the lower cutoff and with no new search. Some bare vacancies then gave their electrons to the band, and fell by 0.4 to 1.5 eV (30% of r²SCAN's gap or more), so the small cell can hold forms that a film wouldn't. They were all three neutral ones whose filled level lay within 0.3 eV of the conduction edge, three of 13 from there to 0.7, and seven of nine at +1 within 0.6, but none of 13 deeper forms. With electrons kept at the defect, 39 levels moved by 0.05 eV (root mean square; 4% of that gap), and 81 formation energies by 0.06, but 20 others, in which more than five atoms move over 0.5 Å, by 0.18 (15%). At the same structures, 16 r²SCAN levels differed in VASP by 0.04 eV, and 40 formation energies by 0.07 (root mean squares; 3 and 5% of the gap). From each method's conduction edge, 29 levels lay on average 0.57 eV higher in r²SCAN than in the RPA with G₀W₀'s edge, and 0.40 higher in HSE06 (19 and 14% of G₀W₀'s gap). DD-PBE0's and HISS's differed from the RPA's by 2 and 5% of it (root mean squares), though their gaps are 17% wider. Where the ionised vacancy barely stays at its site, how far it settles depends on the search. ", "lab_check": "We found no measured thermodynamic level or formation energy of this defect in an amorphous film, so those and their trends with composition are unchecked. In crystalline ZnO, each method makes the vacancy deep, with no stable +1 charge, as is observed. Its filled level's depth there was 32% (1.0 eV) less than its absorption peak's energy in HSE06, which misses our bar of 0.8 eV, and 9 to 11% less in DD-PBE0 and HISS. With no bar set, 53 neutral vacancies' filled levels in amorphous InGaZnO₄ were compared with the mean optical depths of states in two sorts of transistor, which were put down to vacancies only by comparison with DFT. On average HSE06's were 17 and 31% too shallow, DD-PBE0's 36 and 13% too deep, and HISS's within 15%. HSE06's gap of amorphous InGaZnO₄ is 21% under measured ones, and DD-PBE0's and HISS's are 8 to 9% over.", "cell": {"atoms": "In12 Ga60 O108", "side_Å": 12.97, "film's_density_g/cm³": 5.5}, "site": "cell 1, site 151 (Ga3), an O that was chosen at random, apart from its cell's others", "that_O_in_the_perfect_film": {"its_metals_(and_how_many_O_each_has)": "Ga at 1.90 Å (5 O), Ga at 1.91 Å (5 O), Ga at 1.97 Å (5 O)", "Bader_charge_e": -1.33, "electron's_potential_energy_over_the_mean_at_O_eV": 0.24, "atoms_within_3.5_Å_xyz": "O 0.00 0.00 0.00; Ga -1.41 -0.19 -1.27; Ga 1.00 1.62 0.14; Ga -0.80 -1.34 1.20; O 0.74 -2.41 0.79; O -2.00 -1.74 -0.24; O -0.09 2.17 1.63; O -2.53 1.15 -0.32; O -0.42 -1.47 -2.39; O 0.03 2.69 -1.19; O 2.59 1.34 -0.76; O -1.90 -0.20 2.37; In 1.22 -2.55 -1.20; O -1.28 1.09 -2.77; Ga -1.81 2.78 -0.78; Ga -1.23 1.48 2.91"}, "cell's_gap_eV": {"r²SCAN": 2.09, "HSE06": 3.2, "DD-PBE0": 4.38, "HISS": 4.18, "HSE06, relaxed": 3.23}, "calculated_static_permittivity_in_the_correction": 11.8, "charges": [{"charge": "+2", "starting_structures": "27", "film's_change": {"furthest_move": "O by 1.35 Å", "move_over_0.5_Å": "2 O and 1 Ga", "bonds_broken": "1 In–O and 2 Ga–O", "bonds_made": "1 Ga–O"}, "atoms_within_3.5_Å_xyz": "O -0.06 0.86 1.33; Ga -0.87 -1.20 1.31; Ga 1.10 1.75 0.17; O 0.79 -1.86 0.72; Ga -1.90 -0.30 -1.59; O -1.97 -1.65 -0.20; O -0.41 -1.40 -2.28; O -2.53 1.05 -0.36; O 0.03 2.57 -1.22; O 2.59 1.26 -0.71; In 1.22 -2.50 -1.19; O -2.05 -0.29 2.49; Ga -1.80 2.66 -0.87; Ga -1.19 1.35 2.80; O -1.37 1.15 -2.86", "formation_energy_eV": {"r²SCAN": 3.74, "HSE06": 3.96, "DD-PBE0": 5.01, "HISS": 5.0, "HSE06, relaxed": 4.0}, "of_which_the_images'_correction_in_r²SCAN_eV": 0.44}, {"charge": "+1", "starting_structures": "5, of which 5 gave electrons to the conduction band", "no_form": "r²SCAN found none here, and the hybrids weren't tried."}, {"charge": "0", "starting_structures": "34, of which 9 gave electrons to the conduction band", "trapped_electrons": {"of_the_highest_filled_level": "Ga with 3 O has 21% (and gains 0.68 e), Ga with 4 O has 19% (and gains 0.58 e)", "closest_of_those_metals": "Ga–Ga at 2.56 Å, against 3.33 in the perfect film"}, "film's_change": {"furthest_move": "Ga by 0.50 Å", "bonds_broken": "1 Ga–O"}, "atoms_within_3.5_Å_xyz": "Ga 0.74 1.28 -0.12; Ga -1.16 -0.10 -1.16; O 0.78 -1.94 0.78; Ga -0.95 -1.53 1.35; O -0.01 2.03 1.51; O -1.91 -1.74 -0.21; O -2.48 1.17 -0.29; O -0.39 -1.48 -2.36; O 2.51 1.31 -0.72; O 0.02 2.77 -1.27; O -1.89 -0.26 2.38; In 1.23 -2.56 -1.19; O -1.27 1.11 -2.80; Ga -1.16 1.46 2.86; Ga -1.80 2.80 -0.82", "trapped_electrons'_Kohn–Sham_level_eV": {"r²SCAN": -1.33, "HSE06": -2.03, "DD-PBE0": -3.08, "HISS": -2.67, "HSE06, relaxed": -2.06}, "formation_energy_eV": {"r²SCAN": 4.42, "HSE06": 4.21, "DD-PBE0": 4.29, "HISS": 4.55, "HSE06, relaxed": 4.21}}], "level_(+2/0)_from_the_conduction_edge_eV": {"r²SCAN": 0.34, "HSE06": 0.13, "DD-PBE0": -0.36, "HISS": -0.23, "HSE06, relaxed": 0.1}, "stable_charge_at_the_conduction_edge,_before_any_hop": {"r²SCAN": "+2", "HSE06": "+2", "DD-PBE0": "0", "HISS": "0", "HSE06, relaxed": "+2"}, "those_methods_agree_on_it": false, "note_on_the_runs": "A run of rough relaxations has up to four, with the time of all and the steps of the longest.", "run_times": ["rough r²SCAN relaxations of a search, in our DFT code, 23 runs (179 to 180 atoms): 87 to 1,307 s each on 4 vCPUs (AMD EPYC, Intel Xeon).", "relaxations with a learned potential, and not DFT, 2 runs (179 atoms): 6 to 7 s each on one shared H100.", "r²SCAN relaxation and single point, in our DFT code, 2 runs (179 atoms): 184 to 275 s each on 8 vCPUs (AMD EPYC, Intel Xeon).", "single points in HSE06, DD-PBE0, HISS, with the search for lower states, in our DFT code, 2 runs (179 atoms): 41 to 54 s each on one H100.", "HSE06 relaxation and single point, in our DFT code, 2 runs (179 atoms): 27 to 28 s each on one H100.", "the molecule O₂ in each method, in our DFT code (2 atoms): 52 s on one H200.", "r²SCAN force constants by finite differences, in our DFT code (180 atoms): 246 s on 8 vCPUs (AMD EPYC).", "rough r²SCAN relaxations of a search, in our DFT code (180 atoms): 7 s on one H200.", "r²SCAN relaxation and single point, in our DFT code (180 atoms): 11 s on one H200.", "single points in HSE06, DD-PBE0, HISS, with the search for lower states, in our DFT code (180 atoms): 41 s on one H200.", "HSE06 relaxation and single point, in our DFT code (180 atoms): 24 s on one H200.", "single points in r²SCAN, HSE06, DD-PBE0, HISS, with the search for lower states, in our DFT code (180 atoms): 135 s on one H200.", "single points in HSE06, with the search for lower states, in our DFT code (180 atoms): 35 s on one H200."]}